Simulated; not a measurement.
{"formula": "Sr3YRhO6", "space_group": "R-3c", "property": "core-level shift in X-ray photoemission", "of": {"line": "O 1s", "reference": "IrO₂, in space group 136"}, "method": {"name": "r²SCAN without spin–orbit coupling, with a core electron taken out of one atom in a supercell of 44 atoms, and the valence electrons relaxed (ΔSCF). Our own script subtracts the reference crystal's result", "program": "VASP 6.6.1, with our DFT code and pydefect 0.10.1 for a charged supercell's images", "known_error": "In our tests on 16 lines of oxides with a gap, 11 shifts were 0.4 to 1.5 eV above the measured ones, by 1.1 on average, and the others, which were Ti's and those of the narrow-gap Bi₂O₂Se, were up to 0.8 below them."}, "notes": ["The hole leaves the supercell charged. The screening part includes a correction of +0.55 eV for its periodic images, with the electrons' permittivity of 4.2 to 5.0 that our DFT code gives in r²SCAN.", "Counted from the valence band's top, as the known error's measurements of such crystals are too, a shift tells as much of that top as of the atom's charge. Counted from the Fermi level, as most spectra are, the line would lie higher by up to that top's real distance from the conduction band. The top is r²SCAN's, whose error differs between kinds of state, so a small shift between two crystals with unlike tops may be the functional's.", "A positive shift is a higher binding energy than the reference's. The initial-state part is from the level's depth in the ground state, and the screening part is positive where the hole is screened less well than in the reference. Satellites, vibrations and surfaces are left out.", "The level's depth is from the crystal's own cell, and the screening part from two runs of the supercell with the same settings, with the hole and without. There the hole's atom is a species of its own, and the others may have softer PAW files.", "The reference was calculated at its measured structure.", "The remaining notes are on the crystal's structure and ground state.", "In our tests on compounds of Rh, Ir, Pd, Pt or Au with oxygen or a halogen, the gap in r²SCAN was typically 30 to 50% narrower than HSE06's, which may itself be too wide."], "structure": {"cell": {"a": 9.775, "c": 11.335}, "sites": [["Sr", "18e", 0.3696, 0, 0.25], ["Y", "6a", 0, 0, 0.25], ["Rh", "6b", 0, 0, 0], ["O", "36f", 0.0226, 0.179, 0.3877]], "relaxed_in": "r²SCAN", "starting_structure": "a calculated one from the Materials Project"}, "values": {"binding_energy_from_the_valence_band_top_eV": 528.88, "binding_energy_shift_eV": -1.12, "initial_state_part_eV": -2.39, "screening_part_eV": 1.27, "counted_from": "the valence band's top", "reference_counted_from": "the Fermi level"}, "ground_state": {"method": "r²SCAN", "program": "our DFT code", "energy_above_hull_meV_per_atom": 0, "magnetic_order": "none"}, "run_times": {"this_property": ["Our DFT code, r²SCAN DFPT permittivity and Born charges with their ground state (22 atoms, 54 k-points, 54-point k-mesh for the density and further k-points of its own for the field's response): 15 s on 16 vCPUs (AMD EPYC).", "pydefect, image-charge correction: 2 s on 4 vCPUs (Intel Xeon).", "Its runs, timed or not, include those on its reference."]}}